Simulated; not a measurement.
{"formula": "Mg2TeSe", "space_group": "Cm", "property": "Pockels effect", "method": {"name": "r²SCAN perturbation theory for χ⁽²⁾, the Raman tensors and the Born charges, and r²SCAN+rVV10 finite displacements for the vibrations at Γ, in a clamped cell at 0 K and at low optical frequency", "program": "The DFT code, with our own scripts for combining those by Veithen, Gonze and Ghosez's formula", "known_error": "In our tests on ten bulk crystals with gaps over 1.5 eV in r²SCAN, a main entry was typically 16% from the measured one and 0.6 to 1.3 times it, but three or four times off against films of AlN and GaN, and other entries were rougher."}, "notes": ["r is in Voigt's notation, with x along a, y along b and z normal to both. Symmetry gives the entries that aren't listed, and all change sign in the inverted crystal.", "Each largest value is over all polarisations of the light and directions of the field. The field's sense, which isn't given, is the one that makes r positive, and its parts' signs follow that.", "A field E changes the refractive index n by −n³rE/2.", "The electrons' and the ions' parts are given for the six largest entries only.", "The values leave out spin–orbit coupling.", "The remaining notes are on the crystal's structure and ground state.", "The gap in r²SCAN+rVV10 is typically 20 to 30% too narrow, by our tests.", "With spin–orbit coupling a gap in r²SCAN+rVV10 is usually too narrow, so it needn't be nearer the real one than the gap without."], "values": {"largest_r_pm_per_V": 0.75, "largest_n3r_pm_per_V": 7.58, "largest_n3r_over_the_permittivity_along_the_field_pm_per_V": 1.07, "of_the_largest_r": {"light_polarised": "at θ = 63° from z and φ = 76° from x", "field": "at θ = 49° from z and φ = 65° from x", "electrons_part_pm_per_V": 1.29, "ions_part_pm_per_V": -0.54, "clamped_permittivity_along_the_field": 7.06, "vibrations_that_give_most": [{"frequency_cm-1": 260, "part_pm_per_V": -0.23, "kinetic_energy": "76% on Mg and 23% on Se"}, {"frequency_cm-1": 253, "part_pm_per_V": -0.14, "kinetic_energy": "81% on Mg"}, {"frequency_cm-1": 289, "part_pm_per_V": -0.09, "kinetic_energy": "94% on Mg"}]}, "r_pm_per_V": {"r23": 0.64, "r42": 0.53, "r11": -0.53, "r31": 0.36, "r53": 0.34, "r21": 0.31, "r62": 0.26, "r51": -0.26, "r33": -0.19, "r13": -0.18}, "electrons_parts_pm_per_V": {"r23": 1.03, "r42": 1.03, "r11": -1.18, "r31": 0.69, "r53": 0.69, "r21": 0.48}, "ions_parts_pm_per_V": {"r23": -0.39, "r42": -0.49, "r11": 0.66, "r31": -0.33, "r53": -0.35, "r21": -0.18}, "refractive_indices_for_light_polarised": {"at θ = 36° from z and φ = 180° from x": 2.161, "along b": 2.162, "at θ = 54° from z and φ = 0° from x": 2.163}}, "structure": {"cell": {"a": 14.476, "b": 4.377, "c": 7.567, "beta": 100.3}, "sites": [["Mg", "2a", 0, 0, 0], ["Mg", "2a", 0.2345, 0, 0.7426], ["Mg", "2a", 0.4795, 0, 0.4596], ["Mg", "2a", 0.7451, 0, 0.2121], ["Te", "2a", 0.4294, 0, 0.7971], ["Te", "2a", 0.6741, 0, 0.5307], ["Se", "2a", 0.1814, 0, 0.0488], ["Se", "2a", 0.9257, 0, 0.2862]], "relaxed_in": "r²SCAN+rVV10", "starting_structure": "a calculated one from the Alexandria database"}, "ground_state": {"method": "r²SCAN+rVV10", "program": "dft", "energy_above_hull_meV_per_atom": 26, "magnetic_order": "none"}, "notes_on_the_results": {"notes": ["The electrons' response keeps r²SCAN's own gap, which is about 2.8 eV on its k-mesh, though a mesh can miss the band edges. The cell is clamped, as above its acoustic resonances, so the part that a piezoelectric strain adds is left out.", "The product n³r is largest for about the same light and field as r.", "The ratio of n³r to the clamped permittivity along the field is largest for about the same light and field as r."]}, "run_times": {"this_property": ["r²SCAN DFPT Raman tensors and χ⁽²⁾ with their ground state (8 atoms, 108 k-points, 320-point k-mesh for the density and further k-points of its own for the field's response): 2.9 min on 16 vCPUs (AMD EPYC).", "r²SCAN+rVV10 finite-difference Γ-point phonons with their ground state (8 atoms, 72 k-points): 94 s on 16 vCPUs (AMD EPYC).", "r²SCAN DFPT permittivity and Born charges with their ground state (8 atoms, 72 k-points, further k-points of its own for the field's response): 25 s on 16 vCPUs (AMD EPYC).", "Together these used 78 vCPU-minutes."]}}